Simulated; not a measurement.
{"formula": "Cs2LiFe(CN)6", "space_group": "Fm-3m", "property": "orbital make-up of the electronic states", "method": {"name": "r²SCAN, with Löwdin's projections of the states", "program": "our DFT code", "known_error": "In our tests on 61 crystals, our DFT code and VASP agreed within 0.05 eV on a centre and 1 point on a share nine times in ten, but another choice of orbitals often changes a share by 10 to 60% of itself, and typically moves a centre by 0.1 eV, or by 0.3 for an early metal's d and 0.7 for a metal's p."}, "notes": ["Our DFT code projects the states on free atoms' orbitals, made orthogonal by Löwdin's method, and our own script averages over energy, so counts and shares are approximate.", "A shell's centre is the mean energy of the middle 80% of its filled states, over all its element's atoms, and its marks are the means around their 10% and 90% points. Its count includes its share of the bonds, so a formally empty shell has one too.", "What a shell has below the lowest energy that is counted, as in the 2s bands of N, O and F, is left out, so its count can be short.", "Energies are from the valence-band top, and states are counted down to −12 eV, or −17 for Cs 5p. A shell may have gaps between its marks, so its centre is a mean and needn't be a level. Weight in a distant band can pull a mark far out, and the centre too.", "The shares of the highest filled and the lowest empty state are means over any states that are degenerate with them. Those within 0.3 eV can differ, since a flatter band nearby can outweigh that state.", "The rest of the states lies in shells that aren't named, such as most elements' outer s, or in no orbital, as between the atoms. Most metals' empty p shells aren't projected on, so their neighbours' counts and shares take in part of that weight.", "The empty d shell of Cs isn't projected on, so the other atoms' shares take in part of that weight.", "These states are calculated without spin–orbit coupling, which would split Cs 5p.", "The remaining notes are on the crystal's structure and ground state.", "r²SCAN can choose the wrong magnetic order, or give one to a crystal that really has none."], "caution": "The crystal's structure or ground state is in some doubt; see the notes after the results.", "structure": {"cell": {"a": 10.53}, "sites": [["Cs", "8c", 0.25, 0.25, 0.25], ["Li", "4a", 0, 0, 0], ["Fe", "4b", 0.5, 0.5, 0.5], ["C", "24e", 0.3189, 0, 0], ["N", "24e", 0.2084, 0, 0]], "relaxed_in": "r²SCAN", "starting_structure": "a measured one from the Crystallography Open Database"}, "values": {"filled_shells": {"Cs 5p": {"electrons_per_atom": 6.0, "centre_eV": -7.25, "lower_mark_eV": -7.3, "upper_mark_eV": -7.1}, "Fe 3d": {"electrons_per_atom": 6.6, "centre_eV": -2.29, "lower_mark_eV": -5.7, "upper_mark_eV": -0.1}, "C 2p": {"electrons_per_atom": 2.6, "centre_eV": -3.51, "lower_mark_eV": -6.5, "upper_mark_eV": -1.9}, "N 2p": {"electrons_per_atom": 3.6, "centre_eV": -2.84, "lower_mark_eV": -4.8, "upper_mark_eV": -1.6}}, "shares_within_0.3_eV_of_the_valence_band_top_percent": {"Fe 3d": 73, "N 2p": 24, "C 2p": 1, "the rest": 1}, "shares_within_0.3_eV_of_the_conduction_band_bottom_percent": {"Fe 3d": 74, "N 2p": 24, "C 2p": 1, "the rest": 1}, "shares_of_the_highest_filled_state_percent": {"Fe 3d": 73, "N 2p": 24, "C 2p": 1, "the rest": 1}, "shares_of_the_lowest_empty_state_percent": {"Fe 3d": 72, "N 2p": 25, "C 2p": 2, "the rest": 1}, "other_spins_edge_below_the_valence_band_top_eV": 0.6, "other_spins_edge_above_the_conduction_band_bottom_eV": 3.36, "top_and_bottom_have_opposite_spins": false}, "ground_state": {"method": "r²SCAN", "program": "our DFT code", "energy_above_hull_meV_per_atom": 117, "magnetic_order": "ferromagnetic", "kind_of_order_is_decided_in_this_method": false}, "notes_on_the_results": {"notes": ["The highest energy at which Cs 5p holds most of the states is −7.12 eV, and the next band begins 0.85 eV above that.", "The remaining notes are on the crystal's structure and ground state.", "Learned potentials relaxed some other structures of this formula and put them higher, and DFT didn't calculate them, so one may still be lower.", "The magnetic order is undecided, since the lowest states are too close to rank with confidence.", "The gap depends on the order: in r²SCAN and on the same k-points, another state, with opposed spins and no net moment, has a gap that is 0.13 eV wider.", "A distortion to a lower symmetry strains the crystal by up to 1.3% and shifts atoms by up to 0.03 Å, which is averaged out in the structure that is given.", "Without a U, the gap in r²SCAN of a compound with moments on an open d shell can be several times too narrow."]}, "run_times": {"this_property": ["Our DFT code, r²SCAN single point with density of states (32 atoms, 5×5×5 k-mesh, 9×9×9 k-mesh for the density of states, spin-polarised): 1.8 min on 16 vCPUs (AMD EPYC)."]}}